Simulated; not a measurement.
{"formula": "BiScO3", "space_group": "R3c", "property": "Seebeck coefficient against doping and temperature", "of": {"carriers": "electrons"}, "method": {"name": "Boltzmann equation at a constant relaxation time, on r²SCAN's bands with spin–orbit coupling", "program": "The DFT code and BoltzTraP2 26.3.1", "known_error": "In our only tests with gaps over 1 eV in r²SCAN, on three oxides and TiCoSb, whose gaps reach 2.2 eV, it fell short of all 14 measured coefficients, typically by a third."}, "notes": ["BoltzTraP2 interpolated the bands from 259 k-points that symmetry leaves distinct, and misses further points near the edges by about 1 meV.", "Each mass is that of one parabolic band with as many electrons and the same conductivity or Seebeck coefficient.", "The values without an axis are for grains of all orientations side by side.", "While one sign of carrier conducts, the coefficient depends on how the relaxation time changes with energy, and not on its length. The second set of values has scattering in proportion to the density of states, which in doped crystals missed measurements by more, nearly always falling short, and sometimes had the wrong sign.", "The highest power factor is sought among the dopings of 10¹⁷ to 10²¹ per cm³ that give the coefficient the carriers' own sign, and leave the Fermi level within 0.5 eV of the gap.", "Doping only moves the Fermi level in the static crystal's bands, which is crude at 10²¹ per cm³. Phonon drag and polarons are left out, and whether the crystal can be so doped or so heated isn't calculated.", "The remaining notes are on the crystal's structure and ground state.", "With spin–orbit coupling a gap in r²SCAN is usually too narrow, so it needn't be nearer the real one than the gap without."], "values": {"net_doping_per_cm3": [1e+18, 1e+19, 1e+20, 1e+21], "seebeck_coefficient_microvolt_per_K": {"300 K": [-553, -356, -173, -50], "600 K": [-648, -450, -257, -93], "900 K": [-702, -504, -308, -129]}, "seebeck_coefficient_with_scattering_by_density_of_states_microvolt_per_K": {"300 K": [-493, -297, -123, -11], "600 K": [-586, -389, -197, -35], "900 K": [-639, -441, -245, -66]}, "seebeck_coefficient_by_axis_microvolt_per_K": {"a": {"300 K": [-555, -358, -174, -53], "600 K": [-652, -454, -261, -99], "900 K": [-708, -510, -314, -136]}, "c": {"300 K": [-550, -353, -171, -44], "600 K": [-641, -443, -250, -79], "900 K": [-689, -491, -295, -111]}}, "conductivity_over_relaxation_time_1e18_per_ohm_m_s": {"300 K": [0.033, 0.33, 3.2, 25], "600 K": [0.028, 0.28, 2.7, 21], "900 K": [0.023, 0.23, 2.2, 18]}, "conductivity_over_relaxation_time_by_axis_1e18_per_ohm_m_s": {"a": {"300 K": [0.033, 0.33, 3.1, 25], "600 K": [0.028, 0.28, 2.8, 22], "900 K": [0.024, 0.24, 2.3, 19]}, "c": {"300 K": [0.035, 0.34, 3.2, 24], "600 K": [0.028, 0.28, 2.7, 20], "900 K": [0.022, 0.22, 2.1, 16]}}, "fermi_level_above_the_conduction_band_bottom_eV": {"300 K": [-0.1, -0.04, 0.03, 0.19], "600 K": [-0.27, -0.15, -0.02, 0.17], "900 K": [-0.46, -0.28, -0.09, 0.13]}, "conductivity_mass_in_electron_masses": {"300 K": [0.84, 0.85, 0.89, 1.1], "600 K": [1.0, 1.0, 1.0, 1.3], "900 K": [1.2, 1.2, 1.3, 1.6]}, "seebeck_mass_in_electron_masses": {"300 K": [1.6, 1.6, 1.6, 1.7], "600 K": [1.7, 1.7, 1.7, 1.6], "900 K": [1.7, 1.7, 1.7, 1.7]}, "highest_power_factor_over_relaxation_time_1e10_W_per_m_K2_s": {"300 K": 9.9, "600 K": 23, "900 K": 33}, "doping_at_that_power_factor_per_cm3": {"300 K": 2e+20, "600 K": 4e+20, "900 K": 5e+20}, "seebeck_coefficient_at_that_power_factor_microvolt_per_K": {"300 K": -135, "600 K": -157, "900 K": -173}, "gap_of_these_bands_eV": 3.13}, "structure": {"cell": {"a": 5.756, "c": 14.423}, "sites": [["Bi", "6a", 0, 0, 0], ["Sc", "6a", 0, 0, 0.2148], ["O", "18b", 0.1013, 0.359, 0.2772]], "relaxed_in": "r²SCAN", "starting_structure": "a calculated one from the Materials Project"}, "ground_state": {"method": "r²SCAN", "program": "dft", "energy_above_hull_meV_per_atom": 27, "magnetic_order": "none"}, "notes_on_the_results": {"notes": ["The bands have a gap of 3.13 eV, against a gap of 3.60 eV without spin–orbit coupling.", "Within 0.3 eV of their bottom, the conduction bands have minima at a point near k = (0.1, 0.45, 1) (6 valleys, in one spin–orbit branch). Here k is in the reciprocal axes of the conventional cell. Valleys with a barrier of under 15 meV between them count as one. Where the coupling parts the spins, a valley that is named for a point may lie beside it.", "The remaining notes are on the crystal's structure and ground state.", "Without spin–orbit coupling, a wide gap in r²SCAN of an oxide of Bi is typically within about 10% of the measured edge of absorption."]}, "run_times": {"this_property": ["r²SCAN+SOC single point with band energies, 3 runs (10 atoms, 4×4×4 k-mesh): from 9 s (bands at 22 k-points) to 43 s (bands at 233 k-points) on 16 vCPUs (AMD EPYC), summing to 63 s.", "BoltzTraP2, band interpolation and Boltzmann transport (10 atoms, 18 bands, 259 irreducible k-points): 9 s on 4 vCPUs (Intel Xeon).", "BoltzTraP2, band interpolation and search for valleys (10 atoms, 18 bands, 259 irreducible k-points): 3 s on 4 vCPUs (Intel Xeon).", "Together these used 18 vCPU-minutes."]}}